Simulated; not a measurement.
{"material": "I4/m Ti₅Se₄(100) on Pm-3n Cr₃Si(100)", "family": "joints between two conductors", "design": {"substrate": "Cr3Si", "film": "Ti5Se4", "fit": 1}, "method": "One abrupt interface between two stoichiometric slabs in vacuum, at 0 K, with the film strained to the substrate. Indices are on the axes of each space group's standard setting. Each crystal was relaxed beforehand in r²SCAN+rVV10 in VASP. The learned potential PET-MAD ranked its faces and endings, and with D3 chose the arrangement, and but for magnetic metals and some other magnets set the film's thinning and inner displacements and each slab's far face, which DFT holds as they are. r²SCAN+rVV10 in our DFT code (PAW, 480 eV, dipole correction) relaxed up to 6 Å on each side of the interface, and the same atoms of each slab alone, for up to three pairs of endings. The values are those of the pair with the highest work of separation less the cost of its two cuts, which is the potential's less what the bare slabs gain in DFT.", "check_against_measurements": {"summary": "The works were compared with published values for 30 pairs. The 6 pairs of solid elements, whose values rest on estimated surface energies, were 0.27 J/m² off (root mean square), but the 24 of a metal on a carbide, nitride or boride, mostly measured as liquid drops and then raised by 28% (the median by which the solid metals' calculated surface energies exceed their liquids' measured surface tensions), were 1.3 J/m² too high on average, and their differences hardly beat predicting none (1.15 against 1.26 J/m²). The work functions of 41 faces, nearly all of elements, were 0.31 eV off, and 0.11 eV too low on average. Works between other compounds, and the distance, are unchecked. About a fifth of the library was added after this comparison: most of its magnets, ordered alloys and semimetals, every crystal of over 24 atoms, and those with Pr, Nd or a noble gas.", "properties": {"work of separation": {"bar": "missed, with an error in a change of 1.18 J/m², against a bar of 0.45 and 1.44 for predicting no change", "least_change_taken_as_resolved": "1.45 J/m²"}, "contact potential": {"bar": "missed, with an error in a change of 0.41 eV, against a bar of 0.30 and 0.82 for predicting no change", "least_change_taken_as_resolved": "0.45 eV"}}}, "warnings": ["Nothing tests how far the two crystals would react in time, or whether this interface could be grown. Other faces, endings or oxygen contents can give very different values."], "caution": "Some of these results are doubtful; see the notes after them.", "substrate": {"formula": "Cr3Si", "space_group": "Pm-3n", "lattice_lengths_A": [4.466, 4.466, 4.466], "face": "(100)", "cells_in_the_ending": 1, "outer_planes_before_relaxing": "Cr, Cr₂Si at 1.1 Å, Cr at 2.2 Å", "on_the_relaxed_bare_face": "each element's outermost atom lies at a depth of 0.0 Å for Cr and 0.8 Å for Si", "bare_work_function_eV": 4.12}, "film": {"formula": "Ti5Se4", "space_group": "I4/m", "lattice_lengths_A": [9.658, 9.658, 3.485], "face": "(100)", "cells_in_the_ending": 1, "outer_planes_before_relaxing": "Se, Ti at 0.8 Å, Ti at 1.4 Å, Se at 2.1 Å", "on_the_relaxed_bare_face": "each element's outermost atom lies at a depth of 0.0 Å for Se and 0.9 Å for Ti", "note": "The lattice lengths are the unstrained crystal's, and the bare levels the strained film's.", "bare_work_function_eV": 3.38}, "fit": "3 cells of Ti₅Se₄(100) on 5 of Cr₃Si(100), with [010] along [012], in 99.7 Å² and 201 atoms; the film is strained by +3.4% and −4.5% in the plane and −0.2% along its normal", "values": {"work_of_separation_J_per_m2": 2.0, "shortest_distance_across_A": 2.34, "contact_potential_eV": -0.74}, "standard_errors": {}, "definitions": {"work_of_separation_J_per_m2": "The energy to part the interface into two relaxed slabs, with the film still strained.", "shortest_distance_across_A": "The shortest distance between an atom of the substrate and one of the film.", "contact_potential_eV": "The film's work function less the substrate's, on the bare faces that join."}, "search": ["the learned potential PET-MAD, with D3's dispersion, relaxed 32 placings of 2 pairs of endings, and has a work of separation of 2.10 J/m² for this one", "Cr₃Si ends, before relaxing and in one cell of its face, in Cr, Cr₂Si at 1.1 Å, Cr at 2.2 Å", "Ti₅Se₄ ends, before relaxing and in one cell of its face, in Se, Ti at 0.8 Å, Ti at 1.4 Å, Se at 2.1 Å"], "other_endings": ["in the same DFT with Cr₃Si ending in Cr₂Si, Cr at 1.1 Å, Cr₂Si at 2.2 Å, which ranks 0.28 J/m² behind: contact potential −1.43 eV and work of separation 1.76 J/m², with a bare work function of 4.80 eV for Cr₃Si and Se–Cr nearest across (its joined cell's furthest atom, of Ti, moved 2.18 Å; less sure, for a rearranged joined cell and the start of a reaction or of mixing)"], "bonding": "shortest distance across 2.34 Å (Se–Cr, the film's atom first); contacts within 1.17 times their covalent radii and 0.7 Å of both atoms' shortest: Se–Cr 11.0 per nm² at 2.34–2.75 Å, Ti–Cr 18.1 per nm² at 2.35–3.10 Å, Ti–Si 4.0 per nm² at 2.50–2.70 Å", "structure": {"cell_A": [[4.466, 8.932, 0.0], [-8.932, 4.466, 0.0], [0.0, 0.0, 43.2]], "symbols": "Cr Cr Si Cr Cr Cr Si Cr Cr Cr Si Cr Cr Cr Si Cr Cr Cr Si Cr Cr Cr Si Cr Cr Cr Si Cr Cr Cr Si Cr Cr Cr Si Cr Cr Cr Si Cr Cr Cr Si Cr Cr Cr Si Cr Cr Cr Si Cr Cr Cr Si Cr Cr Cr Si Cr Cr Cr Si Cr Cr Cr Si Cr Cr Cr Si Cr Cr Cr Si Cr Cr Cr Si Cr Cr Cr Si Cr Cr Cr Si Cr Cr Cr Si Cr Cr Cr Si Cr Cr Cr Si Cr Cr Cr Si Cr Cr Cr Si Cr Cr Cr Si Cr Cr Cr Si Cr Cr Cr Si Cr Se Ti Ti Se Ti Se Ti Ti Se Se Ti Ti Se Ti Se Ti Ti Se Se Ti Ti Se Ti Se Ti Ti Se Se Ti Ti Se Ti Se Ti Ti Se Se Ti Ti Se Ti Se Ti Ti Se Se Ti Ti Se Ti Se Ti Ti Se Se Ti Ti Se Ti Se Ti Ti Se Se Ti Ti Se Ti Se Ti Ti Se Se Ti Ti Se Ti Se Ti Ti Se", "substrate_atoms": 120, "positions_from_the_learned_potential_A": [[-2.23, 5.51, 7.85], [-2.24, 7.88, 7.85], [-4.47, 4.47, 7.62], [-4.46, 6.7, 8.62], [-3.37, 4.47, 9.9], [-1.09, 4.47, 9.9], [-2.23, 6.7, 9.94], [-4.47, 6.7, 10.97], [-2.23, 5.57, 12.12], [-2.23, 7.83, 12.12], [-4.47, 4.47, 12.12], [-4.47, 6.7, 13.23], [-3.35, 4.47, 14.34], [-1.12, 4.47, 14.34], [-2.23, 6.7, 14.34], [-4.47, 6.69, 15.44], [-2.23, 5.59, 16.58], [-2.23, 7.81, 16.56], [-4.47, 4.46, 16.56], [-4.47, 6.69, 17.67], [-3.33, 4.44, 18.74], [-1.13, 4.48, 18.82], [-2.27, 6.71, 18.84], [-4.51, 6.62, 19.91], [-2.23, 9.98, 7.85], [-6.7, 3.42, 7.85], [-4.47, 8.93, 7.62], [-4.46, 11.17, 8.62], [-3.37, 8.93, 9.9], [-1.09, 8.93, 9.9], [-2.23, 11.17, 9.94], [-4.47, 11.17, 10.97], [-2.23, 10.04, 12.12], [-6.7, 3.36, 12.12], [-4.47, 8.93, 12.12], [-4.47, 11.16, 13.23], [-3.35, 8.93, 14.34], [-1.12, 8.93, 14.34], [-2.23, 11.16, 14.34], [-4.47, 11.17, 15.45], [-2.23, 10.05, 16.56], [-6.7, 3.35, 16.56], [-4.47, 8.93, 16.55], [-4.47, 11.17, 17.66], [-3.29, 8.95, 18.67], [-1.15, 8.95, 18.73], [-2.25, 11.2, 18.78], [-4.46, 11.16, 19.91], [-6.7, 5.51, 7.85], [-6.7, 7.88, 7.85], [-0.0, 0.0, 7.62], [0.0, 2.23, 8.62], [-7.84, 4.47, 9.9], [-5.56, 4.47, 9.9], [-6.7, 6.7, 9.94], [0.0, 2.23, 10.97], [-6.7, 5.57, 12.12], [-6.7, 7.83, 12.12], [-0.0, 0.0, 12.12], [-0.0, 2.23, 13.23], [-7.82, 4.47, 14.34], [-5.58, 4.47, 14.34], [-6.7, 6.7, 14.34], [0.0, 2.24, 15.45], [-6.7, 5.59, 16.58], [-6.7, 7.81, 16.58], [0.01, 0.02, 16.56], [0.02, 2.25, 17.76], [-7.84, 4.46, 18.8], [-5.56, 4.47, 18.77], [-6.69, 6.67, 18.83], [0.15, 2.0, 20.0], [2.23, 5.51, 7.85], [2.23, 7.88, 7.85], [-0.0, 4.47, 7.62], [0.0, 6.7, 8.62], [1.09, 4.47, 9.9], [-5.56, 8.93, 9.9], [2.23, 6.7, 9.94], [0.0, 6.7, 10.97], [2.23, 5.57, 12.12], [2.23, 7.83, 12.12], [-0.0, 4.47, 12.12], [-0.0, 6.7, 13.23], [1.12, 4.47, 14.34], [-5.58, 8.93, 14.34], [2.23, 6.7, 14.34], [0.0, 6.69, 15.44], [2.23, 5.59, 16.57], [2.23, 7.81, 16.57], [-0.0, 4.47, 16.58], [-0.01, 6.68, 17.76], [1.13, 4.44, 18.81], [-5.65, 8.92, 18.74], [2.24, 6.7, 18.8], [-0.06, 6.75, 19.9], [2.23, 9.98, 7.85], [-2.24, 3.42, 7.85], [-0.0, 8.93, 7.62], [-4.46, 2.23, 8.62], [1.09, 8.93, 9.9], [3.37, 8.93, 9.9], [-2.23, 2.23, 9.94], [-4.47, 2.23, 10.97], [2.23, 10.04, 12.12], [-2.23, 3.36, 12.12], [-0.0, 8.93, 12.12], [0.0, 11.16, 13.23], [1.12, 8.93, 14.34], [3.35, 8.93, 14.34], [-2.23, 2.23, 14.34], [0.0, 11.16, 15.42], [-2.24, 1.13, 16.58], [-2.23, 3.33, 16.59], [0.0, 8.93, 16.56], [-4.45, 2.23, 17.72], [1.15, 8.96, 18.73], [3.37, 8.92, 18.73], [-2.15, 2.24, 18.95], [-4.49, 2.33, 19.75], [-1.43, 5.68, 35.58], [0.81, 6.44, 34.65], [-3.44, 5.36, 34.04], [0.02, 8.56, 33.51], [-1.17, 6.18, 32.88], [-2.39, 3.74, 32.39], [1.19, 7.19, 31.64], [-3.24, 5.77, 31.01], [2.29, 9.38, 30.77], [-0.92, 6.68, 30.24], [-2.85, 2.83, 30.03], [0.18, 8.9, 29.38], [-0.73, 3.36, 28.67], [-1.92, 0.96, 28.12], [1.35, 7.5, 27.56], [-2.54, 3.45, 26.85], [0.48, 9.53, 26.21], [-1.52, 5.6, 25.88], [-1.68, 1.47, 25.49], [0.83, 6.45, 25.38], [-3.58, 5.22, 24.36], [-0.06, 8.39, 24.02], [-1.02, 6.09, 23.21], [-2.38, 3.64, 22.8], [2.53, 8.29, 20.89], [-2.8, 5.39, 21.05], [-0.03, 9.07, 20.96], [1.55, 4.19, 35.58], [-5.14, 9.41, 34.65], [-0.47, 3.87, 34.04], [2.99, 7.07, 33.51], [1.8, 4.69, 32.88], [0.58, 2.25, 32.39], [-4.76, 10.17, 31.64], [-0.26, 4.28, 31.01], [-3.67, 12.36, 30.77], [2.06, 5.19, 30.24], [0.13, 1.35, 30.03], [3.16, 7.41, 29.38], [-6.68, 6.33, 28.67], [-7.87, 3.94, 28.12], [-4.6, 10.48, 27.56], [0.44, 1.96, 26.85], [3.51, 8.07, 26.32], [1.57, 4.09, 26.03], [-7.61, 4.45, 25.46], [-5.01, 9.55, 25.22], [-0.52, 3.59, 24.56], [2.89, 7.19, 24.14], [1.75, 4.57, 23.51], [0.52, 2.08, 22.58], [-5.09, 10.46, 22.29], [-0.38, 4.12, 21.28], [1.24, 6.03, 21.7], [-4.4, 7.16, 35.58], [-2.16, 7.93, 34.65], [-6.42, 6.85, 34.04], [-2.96, 10.05, 33.51], [-4.15, 7.67, 32.88], [-5.37, 5.23, 32.39], [-1.78, 8.68, 31.64], [-6.22, 7.25, 31.01], [-0.69, 10.87, 30.77], [-3.9, 8.17, 30.24], [-5.83, 4.32, 30.03], [-2.79, 10.38, 29.38], [-3.71, 4.84, 28.67], [-4.9, 2.45, 28.12], [-1.62, 8.99, 27.56], [-5.52, 4.94, 26.85], [-2.49, 10.98, 26.18], [-4.46, 7.12, 25.83], [-4.64, 2.99, 25.43], [-2.19, 8.07, 25.23], [-6.53, 6.58, 24.4], [-2.92, 10.12, 23.73], [-4.11, 7.76, 23.17], [-5.21, 5.55, 22.24], [-2.27, 10.34, 21.11], [-6.54, 7.67, 21.2], [-4.23, 8.78, 20.81]], "relaxed_positions_A": [[-2.23, 5.51, 7.85], [-2.24, 7.88, 7.85], [-4.47, 4.47, 7.62], [-4.46, 6.7, 8.62], [-3.37, 4.47, 9.9], [-1.09, 4.47, 9.9], [-2.23, 6.7, 9.94], [-4.47, 6.7, 10.97], [-2.23, 5.57, 12.12], [-2.23, 7.83, 12.12], [-4.47, 4.47, 12.12], [-4.47, 6.7, 13.23], [-3.35, 4.47, 14.34], [-1.12, 4.47, 14.34], [-2.23, 6.7, 14.34], [-4.47, 6.69, 15.44], [-2.24, 5.58, 16.61], [-2.24, 7.8, 16.57], [-4.47, 4.46, 16.57], [-4.48, 6.7, 17.69], [-3.38, 4.41, 18.78], [-1.16, 4.47, 18.85], [-2.28, 6.7, 18.9], [-4.55, 6.66, 19.87], [-2.23, 9.98, 7.85], [-6.7, 3.42, 7.85], [-4.47, 8.93, 7.62], [-4.46, 11.17, 8.62], [-3.37, 8.93, 9.9], [-1.09, 8.93, 9.9], [-2.23, 11.17, 9.94], [-4.47, 11.17, 10.97], [-2.23, 10.04, 12.12], [-6.7, 3.36, 12.12], [-4.47, 8.93, 12.12], [-4.47, 11.16, 13.23], [-3.35, 8.93, 14.34], [-1.12, 8.93, 14.34], [-2.23, 11.16, 14.34], [-4.47, 11.17, 15.45], [-2.23, 10.05, 16.55], [-6.7, 3.35, 16.57], [-4.48, 8.93, 16.56], [-4.49, 11.16, 17.68], [-3.3, 8.96, 18.68], [-1.16, 8.94, 18.74], [-2.23, 11.19, 18.78], [-4.46, 11.19, 19.87], [-6.7, 5.51, 7.85], [-6.7, 7.88, 7.85], [-0.0, 0.0, 7.62], [0.0, 2.23, 8.62], [-7.84, 4.47, 9.9], [-5.56, 4.47, 9.9], [-6.7, 6.7, 9.94], [0.0, 2.23, 10.97], [-6.7, 5.57, 12.12], [-6.7, 7.83, 12.12], [-0.0, 0.0, 12.12], [0.0, 2.23, 13.23], [-7.82, 4.47, 14.34], [-5.58, 4.47, 14.34], [-6.7, 6.7, 14.34], [0.0, 2.24, 15.47], [-6.7, 5.59, 16.59], [-6.71, 7.81, 16.6], [-0.0, 0.02, 16.57], [-0.01, 2.24, 17.77], [-7.8, 4.44, 18.77], [-5.59, 4.47, 18.78], [-6.72, 6.69, 18.9], [0.12, 1.96, 20.03], [2.23, 5.51, 7.85], [2.23, 7.88, 7.85], [-0.0, 4.47, 7.62], [0.0, 6.7, 8.62], [1.09, 4.47, 9.9], [-5.56, 8.93, 9.9], [2.23, 6.7, 9.94], [0.0, 6.7, 10.97], [2.23, 5.57, 12.12], [2.23, 7.83, 12.12], [-0.0, 4.47, 12.12], [0.0, 6.7, 13.23], [1.12, 4.47, 14.34], [-5.58, 8.93, 14.34], [2.23, 6.7, 14.34], [-0.0, 6.69, 15.45], [2.23, 5.58, 16.59], [2.23, 7.82, 16.59], [-0.01, 4.46, 16.61], [-0.02, 6.68, 17.75], [1.12, 4.44, 18.84], [-5.64, 8.95, 18.77], [2.2, 6.69, 18.85], [-0.11, 6.74, 19.96], [2.23, 9.98, 7.85], [-2.24, 3.42, 7.85], [-0.0, 8.93, 7.62], [-4.46, 2.23, 8.62], [1.09, 8.93, 9.9], [3.37, 8.93, 9.9], [-2.23, 2.23, 9.94], [-4.47, 2.23, 10.97], [2.23, 10.04, 12.12], [-2.23, 3.36, 12.12], [-0.0, 8.93, 12.12], [0.0, 11.16, 13.23], [1.12, 8.93, 14.34], [3.35, 8.93, 14.34], [-2.23, 2.23, 14.34], [-0.0, 11.16, 15.43], [-2.24, 1.13, 16.6], [-2.23, 3.32, 16.59], [0.0, 8.91, 16.58], [-4.44, 2.22, 17.7], [1.13, 8.95, 18.78], [3.38, 8.9, 18.78], [-2.15, 2.22, 19.03], [-4.49, 2.32, 19.78], [-1.39, 5.72, 35.69], [0.85, 6.48, 34.76], [-3.41, 5.41, 34.15], [0.05, 8.6, 33.62], [-1.14, 6.23, 32.98], [-2.36, 3.78, 32.5], [1.23, 7.24, 31.75], [-3.2, 5.81, 31.12], [2.32, 9.43, 30.88], [-0.89, 6.73, 30.35], [-2.81, 2.88, 30.14], [0.22, 8.94, 29.49], [-0.69, 3.4, 28.78], [-1.88, 1.01, 28.23], [1.39, 7.55, 27.67], [-2.5, 3.5, 26.96], [0.52, 9.61, 26.31], [-1.51, 5.65, 25.98], [-1.63, 1.52, 25.59], [0.84, 6.47, 25.48], [-3.56, 5.29, 24.42], [-0.01, 8.41, 24.12], [-0.99, 6.16, 23.25], [-2.31, 3.72, 22.89], [2.47, 8.44, 20.89], [-2.85, 5.3, 21.06], [-0.14, 9.05, 21.02], [1.59, 4.23, 35.69], [-5.1, 9.46, 34.76], [-0.43, 3.92, 34.15], [3.03, 7.12, 33.62], [1.84, 4.74, 32.98], [0.62, 2.29, 32.5], [-4.72, 10.22, 31.75], [-0.23, 4.32, 31.12], [-3.63, 12.4, 30.88], [2.09, 5.24, 30.35], [0.16, 1.39, 30.14], [3.2, 7.45, 29.49], [-6.65, 6.38, 28.78], [-7.84, 3.99, 28.23], [-4.57, 10.53, 27.67], [0.47, 2.01, 26.96], [3.56, 8.13, 26.42], [1.61, 4.13, 26.12], [-7.57, 4.51, 25.56], [-4.96, 9.57, 25.31], [-0.48, 3.66, 24.65], [2.9, 7.17, 24.25], [1.77, 4.67, 23.56], [0.56, 2.2, 22.61], [-5.05, 10.51, 22.34], [-0.35, 4.2, 21.27], [1.33, 6.05, 21.68], [-4.37, 7.21, 35.69], [-2.13, 7.97, 34.76], [-6.38, 6.9, 34.15], [-2.92, 10.09, 33.62], [-4.11, 7.71, 32.98], [-5.33, 5.27, 32.5], [-1.75, 8.73, 31.75], [-6.18, 7.3, 31.12], [-0.65, 10.91, 30.88], [-3.86, 8.22, 30.35], [-5.79, 4.37, 30.14], [-2.76, 10.43, 29.49], [-3.67, 4.89, 28.78], [-4.86, 2.5, 28.23], [-1.59, 9.04, 27.67], [-5.48, 4.99, 26.96], [-2.44, 11.04, 26.3], [-4.43, 7.15, 25.94], [-4.6, 3.05, 25.54], [-2.18, 8.11, 25.29], [-6.5, 6.65, 24.46], [-2.89, 10.2, 23.83], [-4.1, 7.86, 23.27], [-5.19, 5.64, 22.33], [-2.28, 10.49, 21.18], [-6.49, 7.81, 21.25], [-4.12, 8.79, 20.87]], "largest_force_eV_per_A": 0.073}, "notes_on_the_results": {"warnings": ["The joined cell has rearranged, moving an atom of Se in Ti₅Se₄ by 2.4 Å, and another search could end elsewhere.", "The crystals have begun to react or mix, and the values include that. These atoms have lost at least half of their shortest bonds to their own crystal, and are bonded to the other: 1 Ti of Ti₅Se₄ (from Se to Cr) and 1 Se of Ti₅Se₄ (from Ti to Cr)."]}, "run_times": ["structure search with the learned potential PET-MAD and D3 (201 atoms): 362 s on 16 vCPUs (Intel Xeon).", "r²SCAN+rVV10 relaxation of a slab in our DFT code, 5 runs (81 to 201 atoms): 58 to 903 s each on 16 vCPUs (AMD EPYC, Intel Xeon).", "r²SCAN+rVV10 single point of a slab in our DFT code, 2 runs (201 atoms): 541 to 570 s each on 60 vCPUs (AMD EPYC).", "r²SCAN+rVV10 single point of a slab in our DFT code, 3 runs (81 to 120 atoms): 83 to 326 s each on 16 vCPUs (AMD EPYC)."]}